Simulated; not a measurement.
{"formula": "CdZnTe2", "space_group": "Cm", "property": "lattice thermal conductivity", "of": {"temperature_K": 300}, "method": {"name": "the phonons' Boltzmann equation with three-phonon, four-phonon and isotope scattering, and wave-like tunnelling between branches, on forces from r²SCAN+rVV10", "program": "The DFT code, phono3py 4.13 and FourPhonon 1.3, with our own scripts for the force constants", "known_error": "In our test of r²SCAN near 300 K on 44 crystals that are bonded in three dimensions, it lay typically 13% above single crystals' measured values and 50% above polycrystals', and one in ten was off by a factor of 2."}, "notes": ["Cd and Zn are ordered here on sites with like surroundings, over which a real sample may mix them at random. The conductivity is the ordered model's. Scattering by disorder is left out, so the disordered alloy's may be several times lower, above all where it mixes unlike masses.", "The conductivity is a mean over directions, for the perfect lattice as it is at 0 K, whether or not that survives to this temperature.", "The force constants were fitted to the forces in 178 randomly displaced supercells, with Born charges found by perturbation theory with r²SCAN.", "The strongest bonds set the cubic forces' share, which says little of a loosely held atom.", "The carriers' medians are weighted by the heat that each mode carries, and that of the free path needn't be the product of the other two. These medians follow whichever modes still carry the heat, so more scattering can raise them.", "Branches are counted from the lowest at each wavevector.", "The phonons' mesh has 1,350 wavevectors, and a listed mode's share of the heat is that of all its equivalent wavevectors together. The modes nearest Γ also stand for the longer waves that the mesh misses, so their shares, and those of the lowest frequencies, depend on the mesh. The four-phonon rates are sampled at random, so the lifetime and share of a mode that is scattered mostly that way can be far off.", "Tunnelling between branches is in the conductivity, and is left out of the shares of the heat and of the medians.", "The grains' walls are taken to scatter every phonon. The values by axis within one grain have the bulk crystal's tunnelling.", "An element's sites are numbered in the order in which the structure lists them.", "Wavevectors q are in the reciprocal axes of the conventional cell.", "The values leave out spin–orbit coupling.", "The remaining notes are on the crystal's structure and ground state.", "The gap in r²SCAN+rVV10 is typically 20 to 30% too narrow, by our tests.", "With spin–orbit coupling a gap in r²SCAN+rVV10 is usually too narrow, so it needn't be nearer the real one than the gap without."], "structure": {"cell": {"a": 16.469, "b": 4.433, "c": 7.714, "beta": 117.39}, "sites": [["Cd", "2a", 0, 0, 0], ["Cd", "2a", 0.2414, 0, 0.9093], ["Zn", "2a", 0.4921, 0, 0.4873], ["Zn", "2a", 0.7496, 0, 0.4172], ["Te", "2a", 0.0501, 0, 0.6985], ["Te", "2a", 0.3097, 0, 0.3185], ["Te", "2a", 0.5676, 0, 0.248], ["Te", "2a", 0.8088, 0, 0.7966]], "relaxed_in": "r²SCAN+rVV10", "starting_structure": "a calculated one from the Alexandria database"}, "values": {"conductivity_W_per_m_K": 4.1, "conductivity_by_axis_W_per_m_K": {"a": 4.2, "b": 4.3, "c": 4.0}, "principal_conductivities_W_per_m_K": [3.8, 4.3, 4.3], "isotopically_pure_conductivity_W_per_m_K": 4.2, "conductivity_in_100_nm_grains_W_per_m_K": 2.3, "conductivity_by_axis_within_one_100_nm_grain_W_per_m_K": {"a": 2.2, "b": 2.7, "c": 2.2}, "frequency_below_which_heat_is_carried_in_100_nm_grains_cm-1": {"50%": 40, "90%": 90}, "percent_of_heat_by_the_lowest_three_branches_in_100_nm_grains": 47, "lattice_thermal_diffusivity_mm2_per_s": 3.2, "isochoric_heat_capacity_MJ_per_m3_K": 1.29, "heat_carriers": {"median_free_path_nm": 78, "median_speed_km_per_s": 1.6, "median_lifetime_ps": 50, "percent_of_heat_capacity_that_carries_half_the_heat": 1.2}, "frequency_below_which_heat_is_carried_cm-1": {"50%": 28, "90%": 73}, "percent_of_heat_by_frequency_cm-1": {"0 to 10": 9, "10 to 20": 23, "20 to 30": 21, "30 to 40": 16, "40 to 50": 9, "50 to 60": 6, "60 to 70": 4, "70 to 80": 3, "80 to 90": 2, "90 to 100": 2, "over 100": 4}, "percent_of_heat_by_branch": {"1": 24, "2": 26, "3": 15, "4": 6, "5": 5, "6": 3, "7 to 24": 22}, "modes_that_carry_the_most_heat": [{"branch": 3, "at": "q = (0, 0, 1/9)", "equivalent_wavevectors": 2, "frequency_cm-1": 19, "speed_km_per_s": 3.4, "lifetime_ps": 160, "percent_of_heat": 2.1}, {"branch": 3, "at": "q = (1/5, 0, −1/9)", "equivalent_wavevectors": 2, "frequency_cm-1": 18, "speed_km_per_s": 3.4, "lifetime_ps": 150, "percent_of_heat": 1.9}, {"branch": 2, "at": "q = (1/5, 0, −1/9)", "equivalent_wavevectors": 2, "frequency_cm-1": 10, "speed_km_per_s": 2.0, "lifetime_ps": 390, "percent_of_heat": 1.7}, {"branch": 3, "at": "q = (1/5, 0, 0)", "equivalent_wavevectors": 2, "frequency_cm-1": 18, "speed_km_per_s": 3.9, "lifetime_ps": 110, "percent_of_heat": 1.7}, {"branch": 3, "at": "q = (0, 1/15, 1/9)", "equivalent_wavevectors": 4, "frequency_cm-1": 25, "speed_km_per_s": 3.3, "lifetime_ps": 68, "percent_of_heat": 1.4}, {"branch": 3, "at": "q = (1/5, 1/15, 0)", "equivalent_wavevectors": 4, "frequency_cm-1": 23, "speed_km_per_s": 3.2, "lifetime_ps": 71, "percent_of_heat": 1.4}, {"branch": 3, "at": "q = (0, 1/15, 0)", "equivalent_wavevectors": 2, "frequency_cm-1": 17, "speed_km_per_s": 3.2, "lifetime_ps": 110, "percent_of_heat": 1.4}, {"branch": 3, "at": "q = (1/5, 1/15, −1/9)", "equivalent_wavevectors": 4, "frequency_cm-1": 25, "speed_km_per_s": 3.2, "lifetime_ps": 66, "percent_of_heat": 1.4}], "heat_capacity_weighted_anharmonic_linewidth_percent_of_frequency": 1.6, "cubic_forces_at_classical_thermal_displacements_percent_of_harmonic": 23, "four_phonon_percent_of_heat_carrying_phonons_scattering": 24, "tunnelling_percent_of_conductivity": 2}, "measured": ["Measured on Cd0.5Zn0.5Te (alloy, F-43m): thermal conductivity 2.473 W/(m K) (295 K, photopyroelectric diffusivity and effusivity)."], "ground_state": {"method": "r²SCAN+rVV10", "program": "dft", "energy_above_hull_meV_per_atom": 19, "magnetic_order": "none"}, "notes_on_the_results": {"notes": ["The direction of the lowest principal value lies 16° from the normal to a and b.", "The conductivity would be 37% higher without four-phonon scattering, and 1% lower in the relaxation-time approximation.", "Our own correction for the longest sound waves, which phono3py's mesh samples poorly, gives 11% of the conductivity.", "Tunnelling isn't calculated again for the mean values without four-phonon scattering, with one isotope of each element and in grains, but is held at 0.08 W/(m K).", "By the fitted force constants, the lowest optical mode at Γ is 28 cm⁻¹, moving the atoms mostly along b, with 51% of its kinetic energy on Cd (29% on Cd2 and 22% on Cd1) and 47% on Te (25% on Te4 and 18% on Te3); and the lowest mode of the waves that double the cell, at the zone-boundary point q = (1, 0, 0), is 25 cm⁻¹, moving the atoms mostly along b, with 51% of its kinetic energy on Te (38% on Te4) and 46% on Cd (41% on Cd2). Under 40 cm⁻¹ the fit can be off by tens of cm⁻¹, and can hide a weak instability.", "A separate calculation of its harmonic spectrum, by frozen waves, found no imaginary mode at its own wavevectors.", "The remaining notes are on the crystal's structure and ground state.", "Another structure of this formula, one from the Materials Project in space group I-42d, lies 15 meV per atom below the crystal."]}, "run_times": {"this_property": ["Drawing of randomly displaced supercells: 1 s on 4 vCPUs (AMD EPYC).", "r²SCAN+rVV10 single point, 142 runs: from 8 s (40 atoms, 4 k-points) to 31 s (40 atoms, 18 k-points) on 16 vCPUs (AMD EPYC), summing to 33 min.", "r²SCAN+rVV10 single point, 40 runs (24 atoms): from 19 s to 26 s (both of those: 2×2×2 k-mesh) on 4 vCPUs (AMD EPYC), summing to 15 min.", "r²SCAN DFPT permittivity and Born charges with their ground state (8 atoms, 96 k-points, 450-point k-mesh for the density and further k-points of its own for the field's response): 2.1 min on 16 vCPUs (AMD EPYC).", "phono3py and FourPhonon, phonon Boltzmann transport with three-phonon scattering and randomly sampled four-phonon processes, after a fit of force constants to given forces (8 atoms, 1,350 three-phonon q-points): 5.6 min on 16 vCPUs (Intel Xeon).", "Together these used 12 vCPU-hours."]}}